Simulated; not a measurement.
{"series": "Core levels of the products of the adsorption of the hydrides of Si, P, S and Cl on bare β-Si₃N₄(10-10)", "what_changes": "the element", "about": "These values are gathered from the members' own records, and the series may have further members that aren't given here. A pair of members is compared in the methods that have both. The methods disagree on it if two put it in opposite orders, each by more than any stated margin, and it's otherwise too close to tell if one is within that margin. Signs are counted likewise. A percentage is null where the mean size is within the margin. Agreement between methods doesn't show that they're right.", "quantities": [{"quantity": "shift of the named atom's line from the free molecule's, in eV", "methods_and_checks": ["Plane-wave PAW DFT in VASP 6.6.1, as the difference of total energies with and without a core hole, corrected on a surface for the hole's periodic images. Each functional takes the same structure, which r²SCAN+rVV10 in our DFT code relaxed, mostly from a learned potential's proposal. Each element's binding energies are tied to one measured line, so the functionals' agreement on their size shows little, and it's their changes between members that test them. The runs have a frozen core, and on our test molecules r²SCAN's 2p shifts of Al, Si, P and S were on average 6 to 7% larger than all-electron PySCF's, by up to 0.6 eV, and some metals' were off by as large a share or more. A small shift whose initial- and final-state parts nearly cancel can be off by a larger one. A member with unlike atoms of an element gives the sort that its note names. Unless the quantity names an element, that atom can be of another element from one member to the next, as the one that binds comes first. Outside metals each face has its own zero, its vacuum level, so a change of binding energy between faces includes that of their potentials, and spectra wouldn't show it as it stands. Members can differ in their site and coverage, and their own records have the known errors."], "members": [{"member": "SiH4", "note": "2p3/2 of Si in SiH3, bonded to 3 H, and to N of the surface; counted from free SiH4's Si bonded to 4 H; its sort is unchecked against measurements", "r²SCAN": -0.59, "HSE06": -0.56, "PBEsol": -0.66}, {"member": "HCl", "note": "2p3/2 of Cl, bonded to Si of the surface; counted from free HCl's Cl bonded to H; its sort is unchecked against measurements", "r²SCAN": -1.94, "HSE06": -1.94, "PBEsol": -1.96}], "agreement": {"margin": 0.1, "all methods": {"on_each_member's_sign": {"agree": 2, "disagree": 0}, "on_each_pair's_order": {"agree": 1, "disagree": 0}}, "HSE06 against r²SCAN": {"on_each_member's_sign": {"agree": 2, "disagree": 0}, "on_each_pair's_order": {"agree": 1, "disagree": 0}, "mean_difference": 0.015, "mean_absolute_difference_as_percent_of_the_mean_size": 1.2, "mean_absolute_difference_in_changes_between_members_as_percent_of_their_mean_size": 2.2}, "PBEsol against r²SCAN": {"on_each_member's_sign": {"agree": 2, "disagree": 0}, "on_each_pair's_order": {"agree": 1, "disagree": 0}, "mean_difference": -0.045, "mean_absolute_difference_as_percent_of_the_mean_size": 3.6, "mean_absolute_difference_in_changes_between_members_as_percent_of_their_mean_size": 3.7}}}, {"quantity": "shift from the substrate's own line, of a surface atom that the species has changed, in eV", "methods_and_checks": ["Plane-wave PAW DFT in VASP 6.6.1, as the difference of total energies with and without a core hole, corrected on a surface for the hole's periodic images. Each functional takes the same structure, which r²SCAN+rVV10 in our DFT code relaxed, mostly from a learned potential's proposal. Each element's binding energies are tied to one measured line, so the functionals' agreement on their size shows little, and it's their changes between members that test them. The runs have a frozen core, and on our test molecules r²SCAN's 2p shifts of Al, Si, P and S were on average 6 to 7% larger than all-electron PySCF's, by up to 0.6 eV, and some metals' were off by as large a share or more. A small shift whose initial- and final-state parts nearly cancel can be off by a larger one. A member with unlike atoms of an element gives the sort that its note names. Unless the quantity names an element, that atom can be of another element from one member to the next, as the one that binds comes first. Outside metals each face has its own zero, its vacuum level, so a change of binding energy between faces includes that of their potentials, and spectra wouldn't show it as it stands. Members can differ in their site and coverage, and their own records have the known errors."], "members": [{"member": "SiH4", "note": "1s of surface N bonded to 2 Si, and to Si of the species; its sort is unchecked against measurements", "r²SCAN": -0.44, "HSE06": -0.44, "PBEsol": -0.44}, {"member": "HCl", "note": "2p3/2 of surface Si bonded to 3 N, and to Cl of the species; its sort is unchecked against measurements", "r²SCAN": 0.7, "HSE06": 0.72, "PBEsol": 0.66}], "agreement": {"margin": 0.1, "all methods": {"on_each_member's_sign": {"agree": 2, "disagree": 0}, "on_each_pair's_order": {"agree": 1, "disagree": 0}}, "HSE06 against r²SCAN": {"on_each_member's_sign": {"agree": 2, "disagree": 0}, "on_each_pair's_order": {"agree": 1, "disagree": 0}, "mean_difference": 0.01, "mean_absolute_difference_as_percent_of_the_mean_size": 1.8, "mean_absolute_difference_in_changes_between_members_as_percent_of_their_mean_size": 1.8}, "PBEsol against r²SCAN": {"on_each_member's_sign": {"agree": 2, "disagree": 0}, "on_each_pair's_order": {"agree": 1, "disagree": 0}, "mean_difference": -0.02, "mean_absolute_difference_as_percent_of_the_mean_size": 3.5, "mean_absolute_difference_in_changes_between_members_as_percent_of_their_mean_size": 3.5}}}]}